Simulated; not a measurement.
{"formula": "CeHf3O8", "space_group": "P-1", "property": "Seebeck coefficient against doping and temperature", "of": {"carriers": "holes"}, "method": {"name": "Boltzmann equation at a constant relaxation time, on HSE06's bands with spin–orbit coupling, as our own script fitted them to its levels and r²SCAN's", "program": "The DFT code and BoltzTraP2 26.3.1", "known_error": "In our only tests with gaps over 1 eV in r²SCAN, on three oxides and TiCoSb, whose gaps reach 2.2 eV, it fell short of all 14 measured coefficients, typically by a third. Our checks add no k-points between the lines that a note describes, so a value can occasionally be off by several times what they show, above all where many bands cross near an edge, as in a supercell."}, "notes": ["Each mass is that of one parabolic band with as many holes and the same conductivity or Seebeck coefficient.", "The values without an axis are for grains of all orientations side by side. In so low a symmetry the axes are the conductivity's principal ones, which are found anew at each doping and temperature.", "While one sign of carrier conducts, the coefficient depends on how the relaxation time changes with energy, and not on its length. The second set of values has scattering in proportion to the density of states, which in doped crystals missed measurements by more, nearly always falling short, and sometimes had the wrong sign.", "Doping only moves the Fermi level in the static crystal's bands, which is crude at 10²¹ per cm³. Phonon drag and polarons are left out, and whether the crystal can be so doped or so heated isn't calculated.", "The remaining notes are on the crystal's structure and ground state.", "The gap in r²SCAN is typically 20 to 30% too narrow, by our tests."], "caution": "Some of these results are doubtful; see the notes after them.", "structure": {"cell": {"a": 5.239, "b": 5.429, "c": 10.404, "alpha": 89.47, "beta": 88.98, "gamma": 82.34}, "sites": [["Ce", "2i", 0.2369, 0.2131, 0.2633], ["Hf", "2i", 0.2225, 0.7101, 0.4822], ["Hf", "2i", 0.2289, 0.2222, 0.7698], ["Hf", "2i", 0.2333, 0.7095, 0.9865], ["O", "2i", 0.0119, 0.4838, 0.1216], ["O", "2i", 0.0455, 0.9601, 0.1212], ["O", "2i", 0.0505, 0.465, 0.6238], ["O", "2i", 0.065, 0.9808, 0.6203], ["O", "2i", 0.4281, 0.9067, 0.8629], ["O", "2i", 0.4434, 0.8539, 0.3464], ["O", "2i", 0.4483, 0.3687, 0.4094], ["O", "2i", 0.4683, 0.3985, 0.8906]], "relaxed_in": "r²SCAN", "starting_structure": "an ordered model of a disordered alloy, made by putting other elements into a structure from the Materials Project or the Crystallography Open Database and relaxing it with the learned potential PET-OMat"}, "values": {"net_doping_per_cm3": [1e+18, 1e+19, 1e+20, 1e+21], "seebeck_coefficient_microvolt_per_K": {"300 K": [699, 501, 304, 124], "600 K": [779, 581, 383, 190], "900 K": [825, 627, 429, 234]}, "seebeck_coefficient_with_scattering_by_density_of_states_microvolt_per_K": {"300 K": [644, 446, 250, 69], "600 K": [732, 533, 336, 146], "900 K": [784, 586, 388, 195]}, "seebeck_coefficient_by_axis_microvolt_per_K": {"best conducting": {"300 K": [697, 498, 302, 117], "600 K": [775, 576, 378, 186], "900 K": [822, 623, 425, 230]}, "second": {"300 K": [698, 500, 304, 126], "600 K": [776, 578, 380, 186], "900 K": [823, 624, 426, 231]}, "third": {"300 K": [716, 518, 324, 165], "600 K": [807, 609, 411, 217], "900 K": [848, 649, 451, 254]}}, "conductivity_over_relaxation_time_1e18_per_ohm_m_s": {"300 K": [0.0079, 0.079, 0.77, 6.2], "600 K": [0.0049, 0.049, 0.49, 4.3], "900 K": [0.0036, 0.036, 0.36, 3.3]}, "conductivity_over_relaxation_time_by_axis_1e18_per_ohm_m_s": {"best conducting": {"300 K": [0.015, 0.15, 1.5, 12], "600 K": [0.0093, 0.093, 0.92, 8.0], "900 K": [0.0067, 0.067, 0.66, 6.1]}, "second": {"300 K": [0.006, 0.06, 0.59, 4.7], "600 K": [0.0037, 0.037, 0.37, 3.2], "900 K": [0.0027, 0.027, 0.27, 2.4]}, "third": {"300 K": [0.0023, 0.023, 0.22, 1.9], "600 K": [0.0018, 0.018, 0.18, 1.7], "900 K": [0.0015, 0.015, 0.14, 1.4]}}, "fermi_level_below_the_valence_band_top_eV": {"300 K": [-0.15, -0.09, -0.03, 0.05], "600 K": [-0.37, -0.25, -0.13, 0.0], "900 K": [-0.6, -0.42, -0.24, -0.06]}, "conductivity_mass_in_electron_masses": {"300 K": [3.6, 3.6, 3.7, 4.5], "600 K": [5.7, 5.7, 5.8, 6.6], "900 K": [7.8, 7.8, 7.9, 8.5]}, "seebeck_mass_in_electron_masses": {"300 K": [4.9, 4.9, 4.9, 4.7], "600 K": [4.6, 4.6, 4.5, 4.4], "900 K": [4.4, 4.4, 4.3, 4.3]}, "highest_power_factor_over_relaxation_time_1e10_W_per_m_K2_s": {"300 K": 11, "600 K": 15, "900 K": 18}, "doping_at_that_power_factor_per_cm3": {"300 K": 5e+20, "600 K": 1e+21, "900 K": 1e+21}, "seebeck_coefficient_at_that_power_factor_microvolt_per_K": {"300 K": 174, "600 K": 190, "900 K": 234}, "gap_of_these_bands_eV": 3.82}, "ground_state": {"method": "r²SCAN", "program": "dft", "energy_above_hull_meV_per_atom": 62, "magnetic_order": "none"}, "notes_on_the_results": {"notes": ["The bands are r²SCAN's, corrected by a fit to HSE06's own levels at 40 k-points. Near the edges the fit misses a point that is left out of it by about 4 meV, on average.", "The bands have a gap of 3.82 eV, against a gap of 2.30 eV in r²SCAN with spin–orbit coupling. HSE06 places f bands only roughly, so these results would be unreliable if the narrow f bands of Ce lay near a band edge, which this calculation doesn't tell.", "Within 0.3 eV of their top, the valence bands have maxima at a point near k = (−0.36, 0.14, 0.06) (2 valleys), at the zone-boundary point k = (0, 0.5, 0) (one valley, 0.07 eV lower), at a point near k = (0.17, −0.1, 0.08) (2 valleys, 0.11 eV lower), at Γ (one valley, 0.21 eV lower) and further off at other points. Here k is in the reciprocal axes of the conventional cell. Valleys with a barrier of under 15 meV between them count as one. Where two bands cross, the interpolation can make the crossing look like a valley.", "The sums count the calculated bands' states within 1.2 eV of the band edges, with BoltzTraP2's limit on the Fermi function's argument (fd._FD_XMAX) set to 60. For the second set, our script finds the mean squared velocity at each energy in bins of 0.005 meV, on up to eight randomly shifted k-meshes.", "BoltzTraP2 interpolated the bands from 693 k-points that symmetry leaves distinct, and misses further points near the edges by about 2 meV. The crystal's lattice planes lie up to 10.4 Å apart, so each k-point near a band edge was put on a line of 12 across the zone, at right angles to those planes. As a check, the sums were repeated with lines of half as many, and with a Fourier series that is smoother from one line to the next, each time with other random shifts. That changes the given tables of Seebeck coefficients and conductivities by 4% or less, with a coefficient's size taken as at least 86 μV/K and at most 500.", "The highest power factor is sought among the dopings of 10¹⁷ to 10²¹ per cm³ that give the coefficient the carriers' own sign, and leave the Fermi level within 0.5 eV of the gap. At 600 and 900 K it is still rising at one of those limits."]}, "run_times": {"this_property": ["r²SCAN+SOC single point with band energies, 18 runs (24 atoms, 40 k-points): from 99 s (bands at 7 k-points) to 17 min (bands at 55 k-points) on 16 vCPUs, summing to 2.0 h.", "Gaussian-process model of a hybrid's correction to the bands, 3 runs: 1 to 4 s each on 4 vCPUs, summing to 7 s.", "HSE06+SOC single point with band energies, 5 runs (24 atoms, 18 k-points, bands at 6 k-points, light settings): 11 to 13 min each on 32 vCPUs (AMD EPYC), summing to 57 min.", "BoltzTraP2, band interpolation and Boltzmann transport, 3 runs (24 atoms, 28 bands): from 32 s (363 irreducible k-points) to 34 s (693 irreducible k-points) on 4 vCPUs (Intel Xeon), summing to 99 s.", "BoltzTraP2, band interpolation and search for valleys (24 atoms, 28 bands, 196 irreducible k-points): 6 s on 4 vCPUs (Intel Xeon).", "Together these used 63 vCPU-hours."]}}